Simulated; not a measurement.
{"conductor": "Ru (hcp)", "boundary": "(10-15)[1-210] symmetric tilt boundary", "disorientation_deg": 40, "series": ["The resistance of grain boundaries in Ru (hcp): symmetric tilt about [1-210]", "The resistance of the (10-15)[1-210] symmetric tilt boundary in hcp conductors"], "method": "Landauer transmission at zero bias between two semi-infinite perfect crystals, from plane-wave PAW DFT in our DFT code, in r²SCAN, PBEsol and LAK (the meta-GGA of Lebeda, Aschebrock and Kümmel), all on one structure. The junction's potential comes from a slab of 122 atoms, with about 15 Å or more of each crystal, k-points that span 38 Å or more, a Gaussian smearing of 0.1 eV and no search for lower electronic states. The program then solved that slab again with Fermi–Dirac occupations at 300 K, on k-points that it chose for an error of 1% in the resistance (351 inequivalent ones in r²SCAN, where the table of runs counts the first run's). Each crystal's potential comes from a bulk run of its own. The plane waves fade out smoothly around 450 eV in r²SCAN, 360 eV in PBEsol and 570 eV in LAK. The conductance per area, G, is averaged over the electrons' energies at 300 K, with the atoms at rest, and is summed over 363 inequivalent k-points in r²SCAN, which the program refined. With G₁ and G₂ the perfect crystals' ballistic conductances, the specific resistance is 1/G − (1/G₁ + 1/G₂)/2, a formula that takes the arriving electrons' directions to be randomised. 1 fΩ m² is 10⁻¹⁵ Ω m².", "structure_found_by": "The clean boundary is flat, ordered and at 0 K. 1,035 trials on interatomic potentials, ranked by the learned potential PET-MAD, proposed its forms. r²SCAN relaxed the best in a periodic bicrystal, whose boundaries are about 12 Å apart, and this is the lowest that ended soundly, or the simplest that ties with it. It was then set between two perfect crystals at r²SCAN's lattice, which were held at the offset of that bicrystal's grains, and r²SCAN relaxed the 19 Å between them again, in a slab with about 7 Å or more of each.", "tests": "On 15 ordered grain boundaries in 11 conductors, 25 Å of each crystal in the slab changed the resistance by at most 0.5%. Relaxing a region about 10 Å thicker around each of those boundaries changed its resistance by at most 2%. As a second code, SIESTA with TBtrans repeated 200 of our smaller ordered boundaries in PBEsol, on the same structures and by the same formula. Of those, 95 had a guest, and 183 were drawn at random. It gave no result on 2 more. Our DFT code's whole resistance differed from SIESTA's by a median 1.3%, and by at most 20%.", "lab_check": "This method missed its lab check. As a share of what measured polycrystals show for each boundary crossed, which is itself uncertain by up to twofold, the median resistance of clean coincidence boundaries was about 90% in Al, 20% in Cu and 20% in Ni. Against less certain measurements it was about 50% in Au and 80% in Mo. Aluminium's coherent twin resisted 9 times as much as in its one measurement, in each of two programs. Earlier studies by this method missed too, as real boundaries in bulk metals resisted more than the calculated ones.", "doubts": ["Some of these results are doubtful; see the notes after them."], "results": {"r²SCAN": {"specific_resistance_fOhm_m2": 0.693, "conductance_per_fOhm_m2": 0.7893, "perfect_crystal's_ballistic_conductance_per_fOhm_m2": 1.74, "percent_of_channels_reflected": 54.7, "program's_estimate_of_the_k_sum's_error_in_the_conductance_percent": 0.9}, "PBEsol": {"specific_resistance_fOhm_m2": 0.697, "conductance_per_fOhm_m2": 0.7846, "perfect_crystal's_ballistic_conductance_per_fOhm_m2": 1.73, "percent_of_channels_reflected": 54.7, "program's_estimate_of_the_k_sum's_error_in_the_conductance_percent": 0.9}, "LAK": {"specific_resistance_fOhm_m2": 0.694, "conductance_per_fOhm_m2": 0.7901, "perfect_crystal's_ballistic_conductance_per_fOhm_m2": 1.75, "percent_of_channels_reflected": 54.8, "program's_estimate_of_the_k_sum's_error_in_the_conductance_percent": 0.8}}, "range_across_methods_as_percent_of_their_mean": 0.5, "resistivity_that_one_such_boundary_across_a_line_every_10_nm_would_add_uOhm_cm": {"r²SCAN": 6.93, "PBEsol": 6.97, "LAK": 6.94}, "copper_calculated_likewise": {"boundary": "Σ5 (210)[001] symmetric tilt boundary", "specific_resistance_fOhm_m2": {"r²SCAN": 0.142, "PBEsol": 0.14, "LAK": 0.146}, "this_boundary's_over_that": {"r²SCAN": 4.9, "PBEsol": 5.0, "LAK": 4.8}}, "the_boundary": {"about": "In r²SCAN, for the clean boundary in the periodic bicrystal. A bond joins atoms within 3.24 Å. An atom is disturbed if its neighbours lie, as a root mean square, over a tenth of the shortest bond from their places in either grain.", "lattice_constants_A": [2.704, 2.704, 4.262], "energy_J_m2": 1.834, "excess_volume_A3_per_A2": 0.25, "repeat's_area_A2": 33.7, "the_boundary's_plane_is": "no mirror or glide plane", "disturbed_atoms_per_nm2": 35.6, "net_bonds_missing_per_nm2": 14.8, "shortest_distances_A": {"bicrystal": {"Ru–Ru": 2.38}, "bulk": {"Ru–Ru": 2.64}}}, "its_electrons": {"method": "r²SCAN", "percent_reflected_at_0.15_eV_below_the_Fermi_level_at_it_and_0.15_eV_above": [54, 55, 55], "least_and_most_Bader_charge_e": {"between_the_crystals": {"Ru": [-0.05, 0.03]}, "in_the_lower_crystal": {"Ru": 0.0}}}, "structure": {"repeat_in_the_plane_A": [[2.7041, 0.0, 0.0], [-1.3521, 12.4608, 0.0]], "lower_crystal": {"fills_the_heights_below_A": 2.739, "vectors_A": [[-2.7041, 0.0, 0.0], [1.3521, -12.4608, 0.0], [-1.3521, 2.2006, 0.801]], "atoms_A": [["Ru", -0.676, 1.559, 4.007], ["Ru", 0.676, 1.563, 6.277]]}, "atoms_between_A": [["Ru", 2.028, 5.219, 3.065], ["Ru", -0.676, 11.808, 3.214], ["Ru", 0.676, 7.421, 3.877], ["Ru", 2.028, 1.547, 4.01], ["Ru", -0.676, 9.611, 4.688], ["Ru", 0.676, 3.74, 4.804], ["Ru", 0.676, 11.806, 5.49], ["Ru", 2.028, 5.955, 5.591], ["Ru", 0.676, 1.527, 6.28], ["Ru", 0.676, 8.159, 6.421], ["Ru", 2.028, 3.766, 7.059], ["Ru", -0.676, 10.337, 7.238], ["Ru", 0.676, 5.972, 7.842], ["Ru", 2.028, 0.079, 8.064], ["Ru", -0.676, 8.15, 8.745], ["Ru", 0.676, 2.302, 8.759], ["Ru", 0.676, 10.333, 9.474], ["Ru", 2.028, 4.56, 9.555], ["Ru", 0.676, 0.116, 10.374], ["Ru", 0.676, 6.683, 10.443], ["Ru", 2.028, 2.412, 10.944], ["Ru", -0.676, 8.816, 11.328], ["Ru", 0.676, 4.419, 11.832], ["Ru", 0.676, 10.986, 11.935], ["Ru", 2.028, 1.171, 12.951], ["Ru", 0.676, 7.179, 13.054], ["Ru", 2.028, 5.11, 13.914], ["Ru", -0.676, 11.635, 13.961], ["Ru", 0.676, 9.436, 14.39], ["Ru", 0.676, 2.817, 14.525], ["Ru", -0.676, 7.267, 15.296], ["Ru", 2.028, 0.684, 15.565], ["Ru", 0.676, 5.018, 16.151], ["Ru", -0.676, 10.838, 16.308], ["Ru", 2.028, 2.861, 16.896], ["Ru", 0.676, 8.698, 17.06], ["Ru", 0.676, 0.616, 17.76], ["Ru", -0.676, 6.485, 17.852], ["Ru", 0.676, 10.885, 18.574], ["Ru", 0.676, 4.282, 18.659], ["Ru", -0.676, 8.678, 19.332], ["Ru", 2.028, 2.1, 19.473], ["Ru", 0.676, 6.485, 20.129], ["Ru", -0.676, 12.354, 20.286], ["Ru", 2.028, 4.294, 20.944], ["Ru", 0.676, 10.149, 21.084]], "upper_crystal": {"fills_the_heights_above_A": 21.412, "vectors_A": [[2.7041, 0.0, 0.0], [-1.3521, 12.4608, 0.0], [1.3521, -2.2006, 0.801]], "atoms_A": [["Ru", 2.028, 10.902, 16.272], ["Ru", 0.676, 10.898, 18.542]]}}, "notes_on_the_results": {"doubts": ["In the transmission's longer slab r²SCAN leaves a force of 0.12 eV/Å on a relaxed atom."]}, "run_times": ["r²SCAN relaxation between two leads, in our DFT code (82 atoms): 16 s on one H200.", "r²SCAN transmission in our DFT code (122 atoms): 604 s on one H200.", "PBEsol transmission in our DFT code (122 atoms): 460 s on one H200.", "LAK transmission in our DFT code (122 atoms): 2,053 s on one H200."]}